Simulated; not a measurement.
{"formula": "Sc6CSe3", "space_group": "P2_1/c", "property": "orbital make-up of the electronic states", "method": {"name": "r²SCAN, with Löwdin's projections of the states", "program": "our DFT code", "known_error": "In our tests on 61 crystals, our DFT code and VASP agreed within 0.05 eV on a centre and 1 point on a share nine times in ten, but another choice of orbitals often changes a share by 10 to 60% of itself, and typically moves a centre by 0.1 eV, or by 0.3 for an early metal's d and 0.7 for a metal's p."}, "notes": ["Our DFT code projects the states on free atoms' orbitals, made orthogonal by Löwdin's method, and our own script averages over energy, so counts and shares are approximate.", "A shell's centre is the mean energy of the middle 80% of its filled states, over all its element's atoms, and its marks are the means around their 10% and 90% points. Its count includes its share of the bonds, so a formally empty shell has one too.", "Energies are from the Fermi level, and states are counted down to −17 eV. A shell may have gaps between its marks, so its centre is a mean and needn't be a level. Weight in a distant band can pull a mark far out, and the centre too.", "Densities of states are of both spins, and are converged to about 5%, except beside narrow peaks and in dips. Those at the Fermi level are averaged over about 0.1 eV, so beside a steep edge they take in its tail.", "The rest of the states lies in shells that aren't named, such as most elements' outer s, or in no orbital, as between the atoms. Most metals' empty p shells aren't projected on, so their neighbours' counts and shares take in part of that weight.", "The d shell of Sc is wide enough to take in part of the neighbours' states, so its weight in the filled states and at the Fermi level can be too high.", "These states are calculated without spin–orbit coupling, which would split Se 4p."], "structure": {"cell": {"a": 6.116, "b": 6.981, "c": 10.715, "beta": 123.09}, "sites": [["Sc", "4e", 0.0736, 0.037, 0.2315], ["Sc", "4e", 0.2003, 0.7134, 0.0603], ["Sc", "4e", 0.3744, 0.1585, 0.0516], ["C", "2a", 0, 0, 0], ["Se", "2d", 0.5, 0, 0.5], ["Se", "4e", 0.3084, 0.1179, 0.7477]], "relaxed_in": "r²SCAN", "starting_structure": "a calculated one from the Alexandria database"}, "values": {"filled_shells": {"Sc 3d": {"electrons_per_atom": 1.9, "centre_eV": -2.13, "lower_mark_eV": -7.2, "upper_mark_eV": -0.2}, "C 2p": {"electrons_per_atom": 3.5, "centre_eV": -2.77, "lower_mark_eV": -3.8, "upper_mark_eV": -2.3}, "Se 4p": {"electrons_per_atom": 4.7, "centre_eV": -5.07, "lower_mark_eV": -6.2, "upper_mark_eV": -3.5}}, "states_at_the_fermi_level_per_eV_per_atom": 0.65, "mean_states_per_eV_per_atom_in_ranges_from_the_fermi_level": {"−1.5 to 0 eV": 0.53, "−0.3 to 0 eV": 0.71, "0 to 0.3 eV": 0.74, "0 to 1.5 eV": 0.72}, "shares_at_the_fermi_level_percent": {"Sc 3d": 84, "Se 4p": 3, "C 2p": 2, "the rest": 11}, "states_at_the_fermi_level_per_eV_per_atom_of_its_element": {"Sc 3d": 0.91, "C 2p": 0.12, "Se 4p": 0.067}}, "ground_state": {"method": "r²SCAN", "program": "our DFT code", "energy_above_hull_meV_per_atom": 91, "magnetic_order": "none"}, "notes_on_the_results": {"notes": ["Within 1.5 eV of the Fermi level the density of states, per eV and atom and averaged over about 0.1 eV, is highest (1.00) at the upper end of that range. Unaveraged, it is under 0.002, as in a gap or a very light band, from about −2.32 to −1.37 eV."]}, "run_times": {"this_property": ["Our DFT code, r²SCAN single point with density of states (20 atoms, 120 k-points, 880-point k-mesh for the density of states): 52 s on 16 vCPUs (AMD EPYC)."]}}